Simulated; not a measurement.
{"formula": "Tl3CeY3Se8", "space_group": "R-3m", "property": "Bader charges", "method": {"name": "r²SCAN+rVV10, with Bader's analysis of the density", "program": "our DFT code", "known_error": "In our tests on over 100 crystals, our DFT code's and VASP's mean charges of an element differed by 0.01 e in the median, and by about 0.3 e at most, in perchlorates, where our DFT code's match a calculation with all the electrons."}, "notes": ["Sites are numbered by element in the order of the structure's list, and are given only where an element's atoms differ by 0.05 e or more.", "A Bader charge is not an oxidation state: in a salt it's usually smaller, and in an alloy it also counts how the atoms share the space.", "Our own script averages the atoms' charges, and gives any maximum of the density on a bond between two like atoms of a non-metal or metalloid to those atoms.", "The values leave out spin–orbit coupling.", "The remaining notes are on the crystal's structure and ground state.", "r²SCAN leaves the 4f electron of trivalent Ce at the Fermi level, which can make an insulator a metal. A partly filled 4f shell has several states in r²SCAN, and a calculation can end in one that is up to 0.1 eV per atom above the lowest."], "caution": "The crystal's structure or ground state is in some doubt; see the notes after the results.", "structure": {"cell": {"a": 8.281, "c": 23.036}, "sites": [["Tl", "9d", 0.5, 0, 0.5], ["Ce", "3a", 0, 0, 0], ["Y", "9e", 0.5, 0, 0], ["Se", "6c", 0, 0, 0.2647], ["Se", "18h", 0.1664, 0.8336, 0.0685]], "relaxed_in": "r²SCAN+rVV10", "starting_structure": "a calculated one from the Alexandria database"}, "values": {"mean_charges_e": {"Tl": 0.59, "Ce": 1.84, "Y": 1.95, "Se": -1.18}, "charges_of_unlike_sites_e": {"Se1": -1.26, "Se2": -1.16}, "mean_basin_volumes_Å3": {"Tl": 31.6, "Ce": 19.4, "Y": 15.3, "Se": 36.0}}, "ground_state": {"method": "r²SCAN+rVV10", "program": "our DFT code", "energy_above_hull_meV_per_atom": 39, "magnetic_order": "none"}, "notes_on_the_results": {"notes": ["The remaining notes are on the crystal's structure and ground state.", "In r²SCAN+rVV10, a gap as narrow as this crystal's is often half the real one, or less.", "Its Ce comes out tetravalent, with no moment, which is doubtful in a compound without N, O, F or Cl: in our tests Ce was trivalent in all 30 such compounds that had a gap and a measured structure, though most of their formulas ask for that. So the real crystal, if it exists, may have moments on Ce, and then a narrower gap or none, whatever the method's usual error."]}, "run_times": {"this_property": ["Our DFT code, r²SCAN+rVV10 single point with Bader charges (15 atoms, 108 k-points): 1.7 min on 4 vCPUs (Intel Xeon)."]}}